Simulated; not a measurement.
{"material": "amorphous SiO₂/largely crystalline HfO₂ with an oxide layer of 75% Ce and 25% Sc", "family": "dipole layers between amorphous silica and largely crystalline hafnia", "design": {"dopant": "Ce", "codopant": "Sc", "share": 25}, "added_cations_1e14_per_cm2": {"Ce": 5.44, "Sc": 1.81}, "method": "Learned potentials made this structure. NEP89 quenched the two films, and PET-MAD relaxed them, and then, with every mass set to 25 u, melted the middle of the stack at 5000 K, held it at 3200 K for 4.5 ps, cooled it to 1400 K in 9 ps and then to 100 K, and relaxed it. r²SCAN at 500 eV (PAW, Γ point, dipole correction) then relaxed it for up to 12 steps, towards 0.12 eV/Å. Atoms tagged 0 stayed where the potentials put them, and those tagged 2 moved as one body. The undoped stacks' and crystalline oxides' values were calculated beforehand in the DFT code, with the same PAW files. A threshold shift is the vacuum step of a blank, which is the same stack with a layer of HfO₂, less this stack's.", "check_against_measurements": "This method missed its check: for six elements, differences between mean shifts were 0.32 V off, where 0.25 was allowed and predicting no change gives 0.44. That supports a large change's direction, and not its size. The other quantities are unchecked. No measured shift was compared for Ce. Measured with Sc alone, in other stacks: −0.05 V for a whole film of its oxide, with fixed charge taken out (Adachi et al., ECS Transactions 11(4), 157, 2007).", "limits": "There is no silicon channel, gate metal or fixed charge, and the layer was put at the interface by hand. The potentials have no explicit long-range electrostatics. PET-MAD's energies favour large dipoles more than r²SCAN's do, so it probably exaggerates differences between layers. The slab's free faces can set its gap. The melt's height is fixed by an assumed volume for each oxide, which the added thickness mostly repeats.", "note": "This is one small glass. Its step scatters from glass to glass by 0.6 to 1.2 V, depending on the layer, so only the mean of many is a prediction. A state's shares are as the DFT code divides it among the atoms, and another division would give other shares.", "zero_of_the_shifts": "The blank only adds HfO₂ to HfO₂, which should shift nothing, yet its vacuum step lies 0.26 ± 0.05 V from that of the stack with no layer, for an unknown cause. So the zero of these shifts is unsure by about that much, and those from the blank were mostly more negative than the measured ones.", "threshold_shift_of_all_cells_V": {"mean": -0.376, "standard_error": 0.057, "cells": 125, "mean_from_the_stack_with_no_layer": -0.111}, "r2SCAN": {"vacuum_step_hafnia_less_silica_eV": 0.146, "slab_gap_eV": 1.317, "highest_filled_state_shares": {"O": 0.95, "Si": 0.0, "Hf": 0.05, "Ce": 0.0, "Sc": 0.0}, "lowest_empty_state_shares": {"O": 0.04, "Si": 0.0, "Hf": 0.0, "Ce": 0.96, "Sc": 0.0}, "threshold_shift_V": -1.542, "largest_force_left_eV_per_angstrom": 1.061, "dopants": {"Ce": {"effective_coordination_number": 4.06, "oxygen_bond_angstrom": 2.145, "share_of_its_oxygens_on_Si": 0.29, "share_of_its_oxygens_on_Hf": 0.62}, "Sc": {"effective_coordination_number": 5.25, "oxygen_bond_angstrom": 2.079, "share_of_its_oxygens_on_Si": 0.36, "share_of_its_oxygens_on_Hf": 0.55}}, "Si_O_Si_bridges": 40, "oxygens_on_one_Si": 16, "O_O_bonds": 0}, "structure_from_the_learned_potentials": {"cell_angstrom": [10.5, 10.5, 29.0], "elements": "O O Si O Si O O O O O Si Si O O O O O O O Si O O Si O O O O O Si O O O O Si O Si O Si O O Si O O O Si O O O Si O Si Si Si Si Si O O O O O O O O O Si Si Si Si O Si O Si O O O Hf O O O O O O O Hf Hf O O O O O Hf Hf O O O O O O Hf Hf O O Hf O Hf O O Hf Hf O Hf Hf O O Hf O Hf O O Hf O O O O O O Hf O Hf O O Hf O O O Hf O Hf Hf O O Hf Hf O O Ce O O O O Ce O Sc O O Ce Ce O O O Ce O O O Ce O Sc", "tags": "11101100100001111100010011001010101110101001101101000000001100000111111121221212111222211121221111211111122112211222122221212222112211121122211211111111111111111111111", "positions_angstrom": [[2.461, 3.782, 11.826], [10.291, 4.79, 9.492], [1.349, 0.783, 9.129], [2.556, 7.418, 8.525], [3.14, 3.172, 13.256], [8.124, 9.334, 12.201], [2.048, 0.667, 7.698], [3.734, 3.728, 5.765], [1.358, 9.709, 9.6], [0.396, 8.59, 7.481], [4.088, 7.032, 8.175], [5.14, 9.681, 6.646], [4.251, 5.845, 7.087], [4.452, 7.028, 14.146], [5.544, 8.616, 12.434], [6.243, 0.609, 11.783], [0.183, 7.335, 9.772], [1.757, 8.402, 16.507], [7.866, 5.01, 7.376], [4.957, 4.532, 6.449], [5.914, 10.472, 7.847], [8.226, 0.027, 9.102], [1.022, 4.642, 8.338], [4.654, 8.32, 7.385], [8.584, 2.303, 10.677], [6.421, 8.991, 10.064], [7.579, 8.41, 7.676], [7.849, 2.363, 8.115], [6.649, 9.544, 11.612], [9.134, 9.117, 5.604], [6.631, 5.642, 15.67], [1.551, 3.405, 7.426], [6.912, 4.428, 9.665], [1.189, 8.236, 8.829], [6.584, 6.662, 18.363], [9.994, 6.086, 10.526], [9.931, 7.077, 14.501], [7.139, 3.821, 8.195], [4.464, 3.724, 10.247], [9.204, 5.132, 5.233], [0.313, 6.022, 13.656], [6.347, 9.361, 5.57], [3.873, 10.435, 5.973], [2.281, 4.654, 9.39], [5.86, 7.801, 13.811], [7.524, 7.031, 5.489], [5.843, 5.575, 11.601], [10.371, 1.439, 8.975], [2.306, 0.413, 6.115], [2.279, 1.927, 9.927], [7.704, 5.474, 5.827], [7.001, 9.549, 8.671], [0.225, 5.644, 5.62], [2.143, 3.384, 5.885], [7.676, 8.526, 6.051], [5.615, 3.677, 7.666], [6.231, 4.824, 5.42], [2.024, 1.841, 5.381], [4.803, 6.341, 9.48], [7.852, 4.322, 12.775], [0.423, 7.21, 5.164], [0.58, 5.734, 7.214], [1.295, 9.807, 5.449], [1.266, 4.502, 5.056], [0.193, 8.676, 5.889], [5.482, 4.988, 10.122], [7.406, 5.757, 12.188], [8.755, 1.543, 9.275], [8.426, 6.26, 10.979], [0.488, 1.343, 17.899], [8.41, 3.447, 16.407], [2.854, 3.4, 10.288], [9.247, 6.826, 22.11], [1.879, 6.361, 13.811], [7.497, 9.579, 23.883], [5.75, 8.29, 23.504], [4.368, 5.859, 19.994], [2.251, 4.306, 21.92], [2.855, 8.055, 19.161], [4.001, 1.896, 23.942], [1.824, 2.897, 14.111], [4.024, 6.3, 16.889], [4.168, 2.0, 12.927], [9.253, 3.047, 23.508], [0.498, 0.462, 22.409], [5.755, 4.298, 21.923], [0.503, 1.896, 23.937], [9.439, 5.2, 18.192], [5.383, 9.135, 18.385], [9.998, 2.07, 19.035], [9.248, 8.291, 23.502], [9.112, 10.465, 19.526], [3.994, 9.58, 23.878], [7.498, 7.138, 23.93], [3.926, 0.248, 20.258], [0.337, 5.19, 20.314], [4.461, 3.031, 19.927], [2.633, 7.813, 11.304], [7.499, 5.707, 22.403], [1.41, 3.74, 15.909], [7.457, 0.699, 20.363], [0.467, 10.495, 20.343], [5.734, 0.304, 19.352], [2.055, 1.078, 18.433], [2.25, 9.812, 19.772], [3.996, 7.14, 23.929], [3.999, 4.336, 23.875], [3.486, 2.716, 18.26], [10.41, 8.772, 15.864], [0.494, 9.582, 23.874], [3.997, 5.709, 22.403], [8.579, 6.941, 19.0], [1.849, 3.932, 18.224], [7.503, 1.894, 23.944], [3.999, 0.462, 22.416], [0.5, 4.337, 23.871], [4.686, 7.215, 18.547], [5.753, 9.549, 21.925], [2.25, 6.829, 22.106], [5.753, 3.044, 23.51], [2.252, 1.576, 22.121], [5.976, 2.855, 15.336], [5.748, 6.823, 22.113], [8.061, 8.87, 19.136], [2.246, 9.552, 21.92], [9.251, 4.301, 21.92], [2.252, 3.048, 23.506], [5.752, 1.573, 22.128], [6.869, 2.501, 17.194], [0.053, 1.144, 12.343], [9.25, 1.577, 22.124], [7.5, 0.459, 22.416], [7.424, 3.212, 19.109], [5.379, 3.998, 17.708], [6.096, 8.747, 15.073], [2.248, 8.292, 23.499], [1.293, 5.722, 16.362], [5.84, 4.437, 19.731], [0.498, 5.711, 22.398], [7.503, 4.335, 23.878], [9.243, 9.552, 21.923], [9.287, 3.928, 19.773], [4.953, 4.609, 15.712], [0.499, 7.141, 23.925], [0.163, 5.769, 12.008], [1.349, 6.092, 18.64], [7.138, 6.83, 13.379], [8.296, 1.69, 13.601], [0.425, 9.593, 14.254], [10.304, 10.35, 17.728], [3.434, 6.442, 12.138], [7.482, 0.631, 17.837], [9.302, 10.347, 13.43], [3.343, 3.366, 16.262], [0.47, 2.147, 16.53], [8.65, 5.412, 15.851], [9.839, 2.9, 12.435], [7.74, 5.472, 20.301], [0.012, 7.603, 19.14], [5.049, 1.388, 17.836], [6.336, 2.267, 13.074], [4.052, 4.428, 13.822], [8.634, 9.817, 15.423], [8.838, 7.514, 16.922], [7.234, 9.116, 16.793], [10.388, 4.576, 14.339], [2.711, 7.08, 15.555]]}, "structure_after_r2SCAN": {"cell_angstrom": [10.5, 10.5, 29.0], "elements": "O O Si O Si O O O O O Si Si O O O O O O O Si O O Si O O O O O Si O O O O Si O Si O Si O O Si O O O Si O O O Si O Si Si Si Si Si O O O O O O O O O Si Si Si Si O Si O Si O O O Hf O O O O O O O Hf Hf O O O O O Hf Hf O O O O O O Hf Hf O O Hf O Hf O O Hf Hf O Hf Hf O O Hf O Hf O O Hf O O O O O O Hf O Hf O O Hf O O O Hf O Hf Hf O O Hf Hf O O Ce O O O O Ce O Sc O O Ce Ce O O O Ce O O O Ce O Sc", "tags": "11101100100001111100010011001010101110101001101101000000001100000111111121221212111222211121221111211111122112211222122221212222112211121122211211111111111111111111111", "positions_angstrom": [[2.611, 3.738, 11.893], [10.226, 4.718, 9.377], [1.324, 0.787, 9.124], [2.556, 7.418, 8.525], [3.36, 3.046, 13.252], [8.267, 9.056, 12.148], [2.048, 0.667, 7.698], [3.734, 3.728, 5.765], [1.321, 9.714, 9.554], [0.396, 8.59, 7.481], [4.088, 7.032, 8.175], [5.14, 9.681, 6.646], [4.251, 5.845, 7.087], [4.591, 6.743, 13.977], [5.665, 8.348, 12.365], [6.362, 0.335, 11.79], [0.177, 7.286, 9.709], [2.008, 7.254, 16.425], [7.866, 5.01, 7.376], [4.957, 4.532, 6.449], [5.914, 10.472, 7.847], [8.222, 0.015, 9.094], [1.022, 4.642, 8.338], [4.654, 8.32, 7.385], [8.599, 2.126, 10.779], [6.477, 8.856, 10.022], [7.579, 8.41, 7.676], [7.849, 2.363, 8.115], [6.798, 9.303, 11.581], [9.134, 9.117, 5.604], [7.114, 4.699, 15.329], [1.551, 3.405, 7.426], [6.899, 4.417, 9.663], [1.189, 8.236, 8.829], [7.104, 5.946, 17.956], [9.995, 5.994, 10.428], [10.194, 6.55, 14.396], [7.139, 3.821, 8.195], [4.451, 3.699, 10.116], [9.204, 5.132, 5.233], [0.539, 5.631, 13.378], [6.347, 9.361, 5.57], [3.873, 10.435, 5.973], [2.229, 4.67, 9.45], [6.005, 7.527, 13.755], [7.524, 7.031, 5.489], [5.852, 5.481, 11.626], [10.356, 1.464, 8.972], [2.306, 0.413, 6.115], [2.204, 1.962, 9.972], [7.704, 5.474, 5.827], [7.001, 9.549, 8.671], [0.225, 5.644, 5.62], [2.143, 3.384, 5.885], [7.676, 8.526, 6.051], [5.615, 3.677, 7.666], [6.231, 4.824, 5.42], [2.024, 1.841, 5.381], [4.791, 6.344, 9.505], [7.883, 4.076, 12.684], [0.423, 7.21, 5.164], [0.58, 5.734, 7.214], [1.295, 9.807, 5.449], [1.266, 4.502, 5.056], [0.193, 8.676, 5.889], [5.468, 4.956, 10.142], [7.462, 5.526, 12.172], [8.736, 1.53, 9.299], [8.467, 6.108, 10.987], [1.047, 0.521, 17.838], [8.984, 2.708, 16.36], [2.866, 3.422, 10.312], [9.947, 6.071, 21.99], [2.097, 6.047, 13.529], [8.197, 8.824, 23.764], [6.45, 7.535, 23.384], [5.136, 5.13, 19.91], [2.951, 3.551, 21.801], [3.332, 7.202, 19.005], [4.701, 1.141, 23.823], [2.158, 2.241, 13.933], [4.451, 5.416, 16.776], [4.775, 2.418, 12.782], [9.953, 2.292, 23.388], [1.198, -0.293, 22.29], [6.455, 3.543, 21.804], [1.203, 1.141, 23.817], [9.973, 4.517, 18.1], [5.799, 8.282, 18.143], [10.616, 1.273, 18.966], [9.948, 7.536, 23.383], [9.802, 9.368, 19.487], [4.694, 8.825, 23.758], [8.198, 6.383, 23.811], [4.651, -0.567, 20.142], [0.999, 4.488, 20.112], [4.936, 2.327, 19.972], [2.711, 8.335, 11.23], [8.199, 4.952, 22.284], [2.188, 2.832, 15.964], [8.256, -0.096, 20.24], [1.183, 9.705, 20.227], [6.547, -0.768, 19.317], [2.64, 0.231, 18.333], [2.959, 9.015, 19.694], [4.696, 6.385, 23.81], [4.699, 3.58, 23.756], [4.074, 1.799, 18.313], [10.84, 8.131, 15.73], [1.194, 8.826, 23.755], [4.697, 4.954, 22.284], [8.924, 6.215, 18.857], [2.584, 3.191, 18.065], [8.203, 1.139, 23.825], [4.699, -0.293, 22.296], [1.2, 3.582, 23.752], [5.183, 6.366, 18.364], [6.453, 8.794, 21.806], [2.95, 6.074, 21.986], [6.453, 2.289, 23.391], [2.952, 0.821, 22.002], [6.57, 2.007, 15.283], [6.448, 6.067, 21.994], [8.231, 8.086, 19.205], [2.946, 8.797, 21.8], [9.951, 3.546, 21.801], [2.952, 2.293, 23.386], [6.452, 0.818, 22.009], [7.493, 1.626, 17.169], [0.377, 0.527, 12.039], [9.95, 0.822, 22.004], [8.2, -0.296, 22.297], [8.057, 2.427, 19.026], [5.971, 3.2, 17.675], [6.22, 8.481, 14.998], [2.948, 7.537, 23.38], [1.534, 4.717, 16.126], [6.417, 3.553, 19.699], [1.198, 4.956, 22.279], [8.203, 3.58, 23.759], [9.943, 8.797, 21.804], [9.923, 3.185, 19.657], [5.464, 3.681, 15.776], [1.199, 6.386, 23.806], [0.367, 5.71, 11.754], [1.658, 5.522, 18.345], [7.299, 6.606, 13.376], [8.926, 1.304, 13.528], [0.845, 9.078, 14.16], [10.864, 9.531, 17.612], [3.52, 6.932, 11.961], [8.06, -0.289, 17.674], [9.686, 9.838, 13.351], [4.038, 2.147, 16.247], [1.06, 1.321, 16.462], [9.194, 4.642, 15.742], [10.439, 2.353, 12.295], [8.326, 4.72, 20.171], [0.28, 7.078, 19.094], [5.797, 0.618, 18.049], [6.938, 1.993, 12.955], [3.786, 4.086, 14.468], [9.016, 9.132, 15.259], [9.331, 6.843, 16.815], [7.627, 8.286, 16.574], [10.583, 4.126, 13.796], [3.078, 6.02, 15.327]]}, "run_times": ["melt and quench of 2 cells with the learned potential PET-MAD, 64 runs (167 atoms): 2,553 to 7,236 s each on 4 vCPUs (AMD EPYC, Intel Xeon).", "r²SCAN relaxation, 128 runs (167 atoms): 514 to 8,829 s each on 16 vCPUs (AMD EPYC, Intel Xeon).", "HSE06 single point, 4 runs (167 atoms): 463 to 1,348 s each on 16 vCPUs (AMD EPYC, Intel Xeon)."]}